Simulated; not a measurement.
{"formula": "Ga2Ti2O7", "space_group": "P2_1/c", "property": "band gap under pressure", "method": {"name": "r²SCAN, from cells of slightly less and more volume with the shape and atoms relaxed, at 0 K", "program": "dft", "known_error": "In our tests of r²SCAN on nine mostly stiff crystals without moments, the gap's dE/d ln V was on average 1.0 eV from the measured one and its dE/dP 7 meV per GPa, though a soft crystal's error per GPa can be many times that."}, "notes": ["The remaining notes are on the crystal's structure and ground state.", "In a wide-gap oxide of Ti, V, Nb, Ta, Mo or W, the gap in r²SCAN is typically 0 to 15% below the measured edge of absorption, by our tests."], "caution": "Some of these results are doubtful; see the notes after them.", "values": {"gap_slope_with_pressure_meV_per_GPa": null, "gap_slope_with_log_volume_eV": null, "least_direct_gap_slope_with_log_volume_eV": null, "hydrostatic_bulk_modulus_GPa": 73.1}, "structure": {"cell": {"a": 5.208, "b": 9.813, "c": 5.453, "beta": 98.59}, "sites": [["Ga", "4e", 0.3328, 0.187, 0.6557], ["Ti", "4e", 0.1673, 0.6167, 0.3273], ["O", "2a", 0, 0, 0], ["O", "4e", 0.0962, 0.2239, 0.3457], ["O", "4e", 0.3093, 0.001, 0.647], ["O", "4e", 0.431, 0.7172, 0.5244]], "relaxed_in": "r²SCAN", "starting_structure": "a calculated one from the Alexandria database"}, "ground_state": {"method": "r²SCAN", "program": "dft", "energy_above_hull_meV_per_atom": 97, "band_gap_eV": 3.76, "magnetic_order": "none"}, "notes_on_the_results": {"notes": ["With 2% less and more volume (steps of 0.02 in ln V), and the shape and atoms relaxed, the pressure changes by +1.46 and −1.46 GPa, which is a bulk modulus of 73.1 GPa. Each 1% of volume changes a by 0.21%, b by 0.38% and c by 0.54%, and the angles too.", "The r²SCAN gap changes by −62 meV when squeezed and by +53 meV when stretched. Those make no single slope. The squeezed side alone gives a dE/d ln V of 3.09 eV and the stretched side 2.65, and neither counts as a result.", "The least direct gap changes by −54 meV when squeezed and by +46 meV when stretched. Those make no single slope. The squeezed side alone gives a dE/d ln V of 2.71 eV and the stretched side 2.28, and neither counts as a result."]}, "run_times": {"this_property": ["r²SCAN relaxation in a fixed cell, 7 runs (22 atoms, 144 k-points): from 12 s (1 step) to 33 s (6 steps) on 16 vCPUs (AMD EPYC), summing to 3.0 min.", "r²SCAN single point with band energies, 3 runs (22 atoms, 40 k-points, bands at 48 k-points): 8 to 10 s each on 16 vCPUs (AMD EPYC), summing to 27 s.", "Together these used 56 vCPU-minutes."]}}